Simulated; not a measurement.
{"formula": "CsRb3KHg", "space_group": "P2_1/m", "property": "relaxed structure and formation energy", "method": {"name": "r²SCAN", "program": "dft", "known_error": "On layered and molecular crystals in our tests, it missed measured formation enthalpies by 0.09 eV per atom on average, and without dispersion forces made volumes 4% too large. Its competing phases and elements may have used any of our builds. Put on one zero, their energies agreed within 0.13 meV per atom in nine of ten, but about one magnetic run in fifty ended in another state."}, "notes": ["The values with spin–orbit coupling rest on a further run, with no atom moved and the spins started along c. All the others leave it out.", "The hull is built from a list of measured and predicted phases of these elements, in the same method. Most of those were relaxed by a learned potential and then loosely by DFT, which in a few left the potential's cell as it was.", "The states at the Fermi level are averaged over about 0.1 eV.", "A label such as Rb1 counts that element's sites, in the structure's order.", "The formation energy is relative to bcc Cs, bcc Rb, bcc K and solid Hg.", "Our list of phases has no other structure of this formula, so none was compared."], "caution": "Some of these results are doubtful; see the notes after them.", "structure": {"cell": {"a": 11.872, "b": 5.309, "c": 15.168, "beta": 109.06}, "sites": [["Cs", "2e", 0.1654, 0.25, 0.2745], ["Rb", "2e", 0.1638, 0.25, 0.9435], ["Rb", "2e", 0.4917, 0.25, 0.8616], ["Rb", "2e", 0.6134, 0.25, 0.4138], ["K", "2e", 0.1037, 0.25, 0.6269], ["Hg", "2e", 0.7598, 0.25, 0.2096]], "relaxed_in": "r²SCAN", "before_relaxation": {"source": "a calculated one from the Alexandria database", "space_group": "P2_1/m", "cell": {"a": 11.795, "b": 5.264, "c": 15.064, "beta": 110.51}, "sites": [["Cs", "2e", 0.172, 0.25, 0.2811], ["Rb", "2e", 0.1529, 0.25, 0.9471], ["Rb", "2e", 0.5087, 0.25, 0.8708], ["Rb", "2e", 0.611, 0.25, 0.4118], ["K", "2e", 0.1036, 0.25, 0.6287], ["Hg", "2e", 0.7477, 0.25, 0.1964]]}}, "values": {"formation_energy_eV_per_atom": -0.066, "energy_above_hull_meV_per_atom": 26, "cohesive_energy_eV_per_atom": 0.77, "band_gap_eV": 0.0, "states_at_fermi_level_per_eV_per_atom": 0.6, "unenhanced_sommerfeld_coefficient_mJ_per_K2_per_mol_of_atoms": 1.42, "density_g_per_cm3": 2.31, "volume_Å3_per_atom": 75.31, "magnetic_order": "antiferromagnetic", "kind_of_order_is_decided_in_this_method": false, "net_moment_μB_per_formula_unit": 0.0, "formation_energy_with_spin_orbit_eV_per_atom": -0.074, "band_gap_with_spin_orbit_eV": 0.0, "states_at_fermi_level_with_spin_orbit_per_eV_per_atom": 0.67, "dimensions_of_bonding": 2, "is_polar": false, "nearest_neighbours_Å": {"K–Hg": 3.63, "Rb–Hg": 3.83, "Cs–Hg": 4.59}, "neighbours": {"Cs": "1 Hg at 4.59 Å, 2 K at 4.76 Å, 6 Rb at 4.98 to 5.31 Å and 2 Cs at 5.31 Å", "Rb1": "2 Hg at 3.83 Å (88° apart), 3 Rb (1 at 4.46 and 2 at 4.96 Å), 1 K at 4.62 Å and 3 Cs (2 at 4.98 and 1 at 5.01 Å)", "Rb2": "2 Hg at 3.88 Å (86° apart), 7 Rb at 4.46 to 4.96 Å and 1 K at 4.81 Å", "Rb3": "1 Hg at 4.02 Å, 2 K at 4.48 Å, 6 Rb (2 at 4.76, 2 at 5.07 and 2 at 5.31 Å) and 3 Cs (1 at 5.04 and 2 at 5.31 Å)", "K": "2 Hg at 3.63 Å (94° apart), 3 Rb (2 at 4.48 and 1 at 4.62 Å), 2 K at 4.66 Å and 2 Cs at 4.76 Å", "Hg": "2 K at 3.63 Å, 5 Rb (2 at 3.83, 2 at 3.88 and 1 at 4.02 Å) and 1 Cs at 4.59 Å"}, "lowest_mixture_of_other_formulas": [{"formula": "Rb", "share_of_atoms": 0.467}, {"formula": "KHg", "space_group": "P-1", "share_of_atoms": 0.333, "formation_energy_eV_per_atom": -0.265, "structure_is_from": "the Materials Project"}, {"formula": "Cs5Rb", "space_group": "Cmmm", "share_of_atoms": 0.2, "formation_energy_eV_per_atom": -0.018, "structure_is_from": "Alexandria"}], "energy_above_that_mixture_meV_per_atom": 26}, "notes_on_the_results": {"notes": ["DFT reaches this structure both by itself and after a learned potential has taken the relaxation's first steps. No distortion of lower symmetry was looked for, except any that an order of spins or orbitals brings, so the crystal may be unstable against one.", "The strongest bonds, judged by their lengths, form layers, and the shortest contact between those is K–K at 4.66 Å.", "The magnetic order is undecided, since the lowest states are too close to rank with confidence. DFT often gives a metal weak moments that the real one lacks, so this one's may not be real."]}, "run_times": {"relaxation_and_ground_state": ["The learned potential PET-MAD, first guess at the structure, which DFT may not use (12 atoms): 11 s on 4 vCPUs (AMD EPYC).", "r²SCAN single point, 3 runs (12 atoms): from 25 s (48 k-points, light settings) to 86 s (15 k-points, spin-polarised) on 4 vCPUs (Intel Xeon), summing to 3.1 min.", "r²SCAN single point, 21 runs (spin-polarised, light settings): from 30 s (12 atoms, 48 k-points) to 1.7 min (24 atoms, 24 k-points) on 16 vCPUs, summing to 20 min.", "r²SCAN relaxation, 7 runs: from 14 s (12 atoms, 120 k-points, 2 steps) to 9.5 min (24 atoms, 60 k-points, spin-polarised, 5 steps) on 16 vCPUs, summing to 21 min.", "r²SCAN single point with band energies (24 atoms, 60 k-points, bands at 75 k-points, spin-polarised): 4.8 min on 16 vCPUs (Intel Xeon).", "r²SCAN single point with density of states (24 atoms, 18 k-points, 144-point k-mesh for the density of states, spin-polarised): 94 s on 16 vCPUs (Intel Xeon).", "r²SCAN+SOC single point with density of states (24 atoms, 18 k-points, 144-point k-mesh for the density of states): 10 min on 16 vCPUs (Intel Xeon).", "Together these used 16 vCPU-hours."]}}